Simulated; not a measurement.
{"formula": "Ag5MnCl8", "space_group": "I-4", "property": "band gap", "method": {"name": "HSE06, without phonons or spin–orbit coupling", "program": "dft", "known_error": "In our tests HSE06 left no gap in two magnets that are measured to have one of about 1 eV or more."}, "notes": ["The calculation keeps the crystal's symmetry, so it could miss a gap that needs orbitals or charges to order, or atoms to pair.", "The remaining notes are on the crystal's structure and ground state.", "r²SCAN+U+rVV10 can choose the wrong magnetic order, or give one to a crystal that really has none."], "caution": "Some of these results are doubtful; see the notes after them.", "structure": {"cell": {"a": 8.681, "c": 8.13}, "sites": [["Ag", "2a", 0, 0, 0], ["Ag", "8g", 0.2414, 0.3108, 0.8742], ["Mn", "2c", 0, 0.5, 0.25], ["Cl", "8g", 0.033, 0.7683, 0.3408], ["Cl", "8g", 0.0476, 0.714, 0.9104]], "relaxed_in": "r²SCAN+U+rVV10 (U = 1.7 eV on Mn)", "starting_structure": "a calculated one from the Alexandria database"}, "values": {"band_gap_eV": 0.0, "sizes_of_the_largest_moments_within_atomic_spheres_μB": {"Mn": 4.46, "Ag": 0.11}}, "ground_state": {"method": "r²SCAN+U+rVV10", "program": "dft", "energy_above_hull_meV_per_atom": 39, "band_gap_eV": 0.0, "magnetic_order": "ferromagnetic", "kind_of_order_is_decided_in_this_method": false}, "notes_on_the_results": {"notes": ["It isn't counted as a half-metal in HSE06: the minority spin has a gap of 3.43 eV, but the Fermi level lies at or beyond its lower edge.", "HSE06's run for the gap ends with other moments than the ground state's: the net moment per formula unit goes from 4.89 to 4.00 μB.", "The remaining notes are on the crystal's structure and ground state.", "The crystal's relaxation moved far from the starting structure.", "The magnetic order is undecided, since the lowest states are too close to rank with confidence. The spins lie 7.4 Å or more apart and hardly couple, so they would be paramagnetic at all but the lowest temperatures.", "The ground state's Fermi level lies about 0.2 eV below a gap of about 2.3 eV, with 1 hole between them for every 14 atoms.", "The crystal comes out as a metal with its U, which suits insulators: a U favours moments, and an order of charges or orbitals that would open a gap can be missed."]}, "run_times": {"this_property": ["HSE06 single point with band energies, 2 runs (14 atoms, 45 k-points, bands at 8 k-points, spin-polarised): 1.7 to 3.8 min each on 16 vCPUs (Intel Xeon).", "PBEsol+U single point, 2 runs (14 atoms, 2×2×2 k-mesh, spin-polarised): 4 to 8 s each on 4 vCPUs (Intel Xeon).", "PBEsol+U search for the lowest filling of the orbitals (14 atoms, 2×2×2 k-mesh, spin-polarised, light settings): 13 s on 4 vCPUs (Intel Xeon).", "Together these used 90 vCPU-minutes."]}}